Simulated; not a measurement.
{"formula": "InAlN2", "space_group": "I-42d", "property": "Seebeck coefficient against doping and temperature", "of": {"carriers": "electrons"}, "method": {"name": "Boltzmann equation at a constant relaxation time, on HSE06's bands with spin–orbit coupling, as our own script fitted them to its levels and r²SCAN's", "program": "The DFT code and BoltzTraP2 26.3.1"}, "notes": ["BoltzTraP2 interpolated the bands from 209 k-points that symmetry leaves distinct, and misses further points near the edges by about 2 meV.", "Each mass is that of one parabolic band with as many electrons and the same conductivity or Seebeck coefficient.", "The values without an axis are for grains of all orientations side by side.", "While one sign of carrier conducts, the coefficient depends on how the relaxation time changes with energy, and not on its length. The second set of values has scattering in proportion to the density of states, which in doped crystals missed measurements by more, nearly always falling short, and sometimes had the wrong sign.", "The highest power factor is sought among the dopings of 10¹⁷ to 10²¹ per cm³ that give the coefficient the carriers' own sign, and leave the Fermi level within 0.5 eV of the gap.", "Doping only moves the Fermi level in the static crystal's bands, which is crude at 10²¹ per cm³. Phonon drag and polarons are left out, and whether the crystal can be so doped or so heated isn't calculated.", "The remaining notes are on the crystal's structure and ground state.", "The gap in r²SCAN is typically 20 to 30% too narrow, by our tests."], "caution": "Some of these results are doubtful; see the notes after them.", "structure": {"cell": {"a": 4.707, "c": 9.184}, "sites": [["In", "4a", 0, 0, 0], ["Al", "4b", 0, 0, 0.5], ["N", "8d", 0.2985, 0.25, 0.125]], "relaxed_in": "r²SCAN", "starting_structure": "a calculated one from the Alexandria database"}, "values": {"net_doping_per_cm3": [1e+18, 1e+19, 1e+20, 1e+21], "seebeck_coefficient_microvolt_per_K": {"300 K": [-301, -126, -34, null], "600 K": [-391, -203, -66, null], "900 K": [-446, -253, -96, null]}, "seebeck_coefficient_with_scattering_by_density_of_states_microvolt_per_K": {"300 K": [-251, -89, -16, null], "600 K": [-339, -155, -34, null], "900 K": [-391, -200, -54, null]}, "seebeck_coefficient_by_axis_microvolt_per_K": {"a": {"300 K": [-301, -127, -34, null], "600 K": [-392, -203, -66, null], "900 K": [-447, -254, -97, null]}, "c": {"300 K": [-300, -126, -33, null], "600 K": [-390, -202, -66, null], "900 K": [-445, -252, -95, null]}}, "conductivity_over_relaxation_time_1e18_per_ohm_m_s": {"300 K": [0.12, 1.2, 10, null], "600 K": [0.12, 1.1, 9.9, null], "900 K": [0.11, 1.1, 9.7, null]}, "conductivity_over_relaxation_time_by_axis_1e18_per_ohm_m_s": {"a": {"300 K": [0.12, 1.2, 10, null], "600 K": [0.12, 1.1, 10, null], "900 K": [0.11, 1.1, 9.8, null]}, "c": {"300 K": [0.12, 1.2, 9.9, null], "600 K": [0.12, 1.1, 9.8, null], "900 K": [0.11, 1.1, 9.5, null]}}, "fermi_level_above_the_conduction_band_bottom_eV": {"300 K": [-0.02, 0.07, 0.32, null], "600 K": [-0.1, 0.03, 0.31, null], "900 K": [-0.21, -0.01, 0.29, null]}, "conductivity_mass_in_electron_masses": {"300 K": [0.23, 0.24, 0.28, null], "600 K": [0.24, 0.25, 0.28, null], "900 K": [0.25, 0.26, 0.29, null]}, "seebeck_mass_in_electron_masses": {"300 K": [0.22, 0.22, 0.24, null], "600 K": [0.23, 0.23, 0.24, null], "900 K": [0.23, 0.23, 0.25, null]}, "highest_power_factor_over_relaxation_time_1e10_W_per_m_K2_s": {"300 K": 1.9, "600 K": 5.3, "900 K": 9.5}, "doping_at_that_power_factor_per_cm3": {"300 K": 9e+18, "600 K": 3e+19, "900 K": 5e+19}, "seebeck_coefficient_at_that_power_factor_microvolt_per_K": {"300 K": -136, "600 K": -135, "900 K": -135}, "gap_of_these_bands_eV": 2.54}, "ground_state": {"method": "r²SCAN", "program": "dft", "energy_above_hull_meV_per_atom": 35, "magnetic_order": "none"}, "notes_on_the_results": {"notes": ["The bands are r²SCAN's, corrected by a fit to HSE06's own levels at 58 k-points. Near the edges the fit misses a point that is left out of it by about 2 meV, on average.", "The bands have a gap of 2.54 eV, against a gap of 1.81 eV in r²SCAN with spin–orbit coupling.", "Within 0.3 eV of their bottom, the conduction bands have minima at Γ (one valley).", "A null Seebeck coefficient at one doping is where the Fermi level would lie over 0.5 eV beyond the gap, which wasn't calculated.", "The remaining notes are on the crystal's structure and ground state.", "Another structure of this formula, one from the Materials Project in space group Pna2_1, lies 22 meV per atom below the crystal."], "on_the_method": {"known_error": "In our only tests with gaps over 1 eV in r²SCAN, on three oxides and TiCoSb, whose gaps reach 2.2 eV, it fell short of all 14 measured coefficients, typically by a third."}}, "run_times": {"this_property": ["r²SCAN+SOC single point with band energies, 3 runs (8 atoms, 5×5×5 k-mesh): from 8 s (bands at 48 k-points) to 16 s (bands at 128 k-points) on 16 vCPUs (AMD EPYC), summing to 32 s.", "r²SCAN+SOC single point with band energies, 2 runs (8 atoms, 5×5×5 k-mesh): 13 s (bands at 12 k-points) and 13 s (bands at 17 k-points) on 4 vCPUs (AMD EPYC).", "Gaussian-process model of a hybrid's correction to the bands, 3 runs: 2 s each on 4 vCPUs (AMD EPYC), summing to 6 s.", "HSE06+SOC single point with band energies, 2 runs (8 atoms, 75 k-points, light settings): 66 s (bands at 20 k-points) and 75 s (bands at 26 k-points) on 16 vCPUs (AMD EPYC).", "BoltzTraP2, band interpolation and Boltzmann transport (8 atoms, 14 bands, 209 irreducible k-points): 10 s on 4 vCPUs (AMD EPYC).", "BoltzTraP2, band interpolation and search for valleys (8 atoms, 14 bands, 209 irreducible k-points): 4 s on 4 vCPUs (AMD EPYC).", "Together these used 49 vCPU-minutes."]}}